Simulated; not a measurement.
{"formula": "Ti4GaAlC2", "space_group": "P-6m2", "property": "relaxed structure and formation energy", "method": {"name": "r²SCAN", "program": "dft", "known_error": "On alloys and other crystals with few anions or none in our tests, it missed measured formation enthalpies by 0.05 eV per atom and volumes by 1.5% on average. Its competing phases and elements may have used one too. Put on one zero, their energies agreed within 0.13 meV per atom in nine of ten, but about one magnetic run in fifty ended in another state."}, "notes": ["A learned potential took the relaxation's first steps, and DFT finished it. No distortion of lower symmetry was looked for, except any that an order of spins or orbitals brings, so the crystal may be unstable against one.", "The hull is built from a list of measured and predicted phases of these elements, in the same method. Most of those were relaxed by a learned potential and then loosely by DFT, which in a few left the potential's cell as it was.", "In our tests the cohesive energies of 22 transition metals missed by 0.4 eV per atom on average, and a compound carries its elements' errors in proportion.", "The states at the Fermi level are averaged over about 0.1 eV.", "A label such as Ti1 counts that element's sites, in the structure's order.", "Our list of phases has no other structure of this formula, so none was compared."], "structure": {"cell": {"a": 3.061, "c": 13.542}, "sites": [["Ti", "2g", 0, 0, 0.3316], ["Ti", "2h", "1/3", "2/3", 0.1628], ["Ga", "1a", 0, 0, 0], ["Al", "1d", "1/3", "2/3", 0.5], ["C", "2i", "2/3", "1/3", 0.2468]], "relaxed_in": "r²SCAN", "before_relaxation": {"source": "a calculated one, made by putting other elements into a structure from the Materials Project or the Crystallography Open Database and relaxing it with the learned potential PET-OMat", "space_group": "P-6m2", "cell": {"a": 3.075, "c": 13.599}, "sites": [["Ti", "2g", 0, 0, 0.3318], ["Ti", "2h", "1/3", "2/3", 0.1638], ["Ga", "1a", 0, 0, 0], ["Al", "1d", "1/3", "2/3", 0.5], ["C", "2i", "2/3", "1/3", 0.2476]]}}, "values": {"formation_energy_eV_per_atom": -0.822, "energy_above_hull_meV_per_atom": 0, "cohesive_energy_eV_per_atom": 5.87, "band_gap_eV": 0.0, "states_at_fermi_level_per_eV_per_atom": 0.31, "unenhanced_sommerfeld_coefficient_mJ_per_K2_per_mol_of_atoms": 0.74, "density_g_per_cm3": 4.72, "volume_Å3_per_atom": 13.74, "magnetic_order": "none", "dimensions_of_bonding": 3, "is_polar": false, "nearest_neighbours_Å": {"Ti–C": 2.1, "Ti–Ga": 2.83, "Ti–Al": 2.89}, "neighbours": {"Ti1": "3 C at 2.11 Å, 3 Al at 2.89 Å and 9 Ti (3 at 2.89 and 6 at 3.06 Å)", "Ti2": "3 C at 2.10 Å, 3 Ga at 2.83 Å and 9 Ti (3 at 2.89 and 6 at 3.06 Å)", "Ga": "6 Ti at 2.83 Å and 6 Ga at 3.06 Å [anticuboctahedron]", "Al": "6 Ti at 2.89 Å and 6 Al at 3.06 Å [anticuboctahedron]", "C": "6 Ti (3 at 2.10 and 3 at 2.11 Å) [CTi₆ octahedron, angles 87 to 93°]"}, "lowest_mixture_of_other_formulas": [{"formula": "Ti2AlC", "space_group": "P6_3/mmc", "share_of_atoms": 0.5, "formation_energy_eV_per_atom": -0.792, "structure_is_from": "the Materials Project"}, {"formula": "Ti2GaC", "space_group": "P6_3/mmc", "share_of_atoms": 0.5, "formation_energy_eV_per_atom": -0.852, "structure_is_from": "the Materials Project"}], "energy_above_that_mixture_meV_per_atom": 0}, "notes_on_the_results": {"notes": ["Through its 3 C, each Ti shares edges with 3 Ti, and corners with 9 Ti (Ti–C–Ti 93 to 180°). That count leaves out Ga and Al.", "The formation energy is relative to ω-Ti (lower in r²SCAN than its usual form), α-Ga, fcc Al and graphite.", "No lower state came from starting with parallel spins."]}, "run_times": {"relaxation_and_ground_state": ["The learned potential PET-MAD, first guess at the structure, which DFT may not use (8 atoms): 8 s on 4 vCPUs (AMD EPYC).", "r²SCAN single point, 5 runs (8 atoms): from 8 s (432 k-points, light settings) to 15 s (1,024 k-points) on 4 vCPUs (AMD EPYC), summing to 54 s.", "r²SCAN relaxation (8 atoms, 432 k-points, 5 steps): 13 s on 4 vCPUs (AMD EPYC).", "r²SCAN single point with band energies (8 atoms, 507 k-points, bands at 164 k-points): 22 s on 4 vCPUs (Intel Xeon).", "Together these used 6.5 vCPU-minutes."]}}